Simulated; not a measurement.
{"formula": "C7H9NO4S", "space_group": "P-1", "property": "effective masses", "method": {"name": "r²SCAN+rVV10 without spin–orbit coupling or phonons, as the bare bands' conductivity masses, averaged over each edge's carriers at 300 K", "program": "The DFT code and BoltzTraP2 26.3.1"}, "notes": ["A carrier's mass is the harmonic mean over directions.", "The distance to the next band is the least at one k-point, among the states within 0.1 eV of the edge.", "Coordinates of k are in the reciprocal axes of the conventional cell.", "The remaining notes are on the crystal's structure and ground state.", "In a crystal of molecules, the gap in r²SCAN+rVV10 was typically 35 to 45% narrower than by G₀W₀ in our tests."], "values": {"electron_mass_mₑ": 3.5, "electron_masses_by_direction_mₑ": {"at 5° from [10−1]": 2.0, "at 9° from [101]": 3.5, "at 9° from the normal to the ac plane": 15}, "electron_density_of_states_mass_mₑ": 4.1, "effective_density_of_conduction_states_at_300_K_per_cm3": 2.1e+20, "conduction_bottom_at": "zone-boundary point k = (0, 0, 0.5)", "distance_to_the_next_conduction_band_eV": 0.03, "hole_mass_mₑ": 5.0, "hole_masses_by_direction_mₑ": {"at 10° from c": 2.2, "at 14° from the normal to the ac plane": 11, "at 6° from the normal to the bc plane": 17}, "hole_density_of_states_mass_mₑ": 7.2, "effective_density_of_valence_states_at_300_K_per_cm3": 4.8e+20, "valence_top_at": "near k = (0.28, 0.55, 0.56)", "distance_to_the_next_valence_band_eV": 0.3}, "structure": {"cell": {"a": 7.215, "b": 8.008, "c": 8.141, "alpha": 63.2, "beta": 66.61, "gamma": 75.38}, "sites": [["C", "2i", 0.0169, 0.2835, 0.3725], ["C", "2i", 0.0513, 0.6009, 0.1341], ["C", "2i", 0.1269, 0.3425, 0.7423], ["C", "2i", 0.1224, 0.411, 0.1931], ["C", "2i", 0.1597, 0.6577, 0.5064], ["C", "2i", 0.2325, 0.4691, 0.5636], ["C", "2i", 0.3262, 0.6865, 0.8381], ["H", "2i", 0.0744, 0.137, 0.4158], ["H", "2i", 0.1016, 0.0746, 0.7923], ["H", "2i", 0.1837, 0.0843, 0.9526], ["H", "2i", 0.2569, 0.3609, 0.1], ["H", "2i", 0.3471, 0.1195, 0.7295], ["H", "2i", 0.3088, 0.5732, 0.8074], ["H", "2i", 0.3698, 0.4223, 0.4698], ["H", "2i", 0.3636, 0.8111, 0.7038], ["H", "2i", 0.4434, 0.6443, 0.9053], ["O", "2i", 0.1394, 0.7383, 0.9647], ["O", "2i", 0.1481, 0.9595, 0.2023], ["O", "2i", 0.3956, 0.9221, 0.3511], ["O", "2i", 0.4472, 0.7316, 0.1696], ["N", "2i", 0.1945, 0.1437, 0.8061], ["S", "2i", 0.3005, 0.8283, 0.2887]], "relaxed_in": "r²SCAN+rVV10", "starting_structure": "a measured one from the Crystallography Open Database"}, "ground_state": {"method": "r²SCAN+rVV10", "program": "dft", "energy_above_hull_meV_per_atom": 204, "magnetic_order": "none"}, "notes_on_the_results": {"on_the_method": {"known_error": "We have no test on crystals of molecules or on bands as narrow as its electrons' and holes', whose masses depend strongly on the functional, and whose real carriers often hop as small polarons."}}, "run_times": {"this_property": ["r²SCAN+rVV10 single point with band energies, 6 runs (44 atoms, 36 k-points): from 10 s (bands at 1 k-point) to 41 s (bands at 320 k-points) on 16 vCPUs (Intel Xeon), summing to 2.8 min.", "BoltzTraP2, band interpolation and Boltzmann transport (44 atoms, 5 bands, 455 irreducible k-points): 5 s on 4 vCPUs (Intel Xeon).", "Together these used 44 vCPU-minutes."]}}